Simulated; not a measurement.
{"formula": "Y12Co6Sb", "space_group": "Im-3", "property": "Bader charges", "method": {"name": "r²SCAN, with Bader's analysis of the density", "program": "our DFT code", "known_error": "In our tests on over 100 crystals, our DFT code's and VASP's mean charges of an element differed by 0.01 e in the median, and by about 0.3 e at most, in perchlorates, where our DFT code's match a calculation with all the electrons."}, "notes": ["A Bader charge is not an oxidation state: in a salt it's usually smaller, and in an alloy it also counts how the atoms share the space.", "Our own script averages the atoms' charges, and gives any maximum of the density on a bond between two like atoms of a non-metal or metalloid to those atoms.", "Electrons between the atoms, as in an electride, count as an atom's unless the density has a maximum there.", "The values leave out spin–orbit coupling.", "The remaining notes are on the crystal's structure and ground state.", "r²SCAN puts the magnetic metals Cr, Fe and Co too low in energy beside many of their compounds, so one that has been made can seem unstable, most of all where that element is among its competing phases.", "r²SCAN can give a metal moments that are too large, or that the real one lacks, and can choose the wrong order."], "caution": "Some of these results are doubtful; see the notes after them.", "structure": {"cell": {"a": 9.729}, "sites": [["Y", "24g", 0, 0.1946, 0.3036], ["Co", "12e", 0.1109, 0, 0.5], ["Sb", "2a", 0, 0, 0]], "relaxed_in": "r²SCAN", "starting_structure": "a calculated one from the Alexandria database"}, "values": {"mean_charges_e": {"Y": null, "Co": -1.89, "Sb": -2.13}, "mean_basin_volumes_Å3": {"Y": 20.1, "Co": 26.3, "Sb": 47.2}, "electrons_outside_the_atoms_per_formula_unit": null}, "ground_state": {"method": "r²SCAN", "program": "our DFT code", "energy_above_hull_meV_per_atom": 16, "magnetic_order": "ferrimagnetic"}, "notes_on_the_results": {"notes": ["The density has maxima away from the nuclei, whose 1.43 electrons per formula unit belong to no atom.", "Some are so faint that a small change of the density could remove them. Y has +1.24 e with them and about +1.12 without, so its charge is not settled.", "The basins leave out 3% of the cell, where the density is under 0.001 electrons per bohr³ or belongs to no atom."]}, "run_times": {"this_property": ["Our DFT code, r²SCAN single point with Bader charges (19 atoms, 6×6×6 k-mesh, spin-polarised): 71 s on 16 vCPUs (Intel Xeon)."]}}